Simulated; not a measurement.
{"formula": "CeCuOTe", "space_group": "P2_1/m", "property": "phonon spectrum", "method": {"name": "harmonic phonons by finite displacements in r²SCAN", "program": "The DFT code for the forces and phonopy 4.13 for the interpolation, with our own scripts for the force constants and sums", "known_error": "Our tests against measurement had no spectrum whose electrons changed their state."}, "notes": ["Wavevectors q are in the reciprocal axes of the conventional cell.", "The values leave out spin–orbit coupling.", "The remaining notes are on the crystal's structure and ground state.", "r²SCAN leaves the 4f electron of trivalent Ce at the Fermi level, which can make an insulator a metal. A partly filled 4f shell has several states in r²SCAN, and a calculation can end in one that is up to 0.1 eV per atom above the lowest.", "Beside the open 4f shell of trivalent Ce, Eu or Yb, the gap in r²SCAN usually opens at the 4f levels, and was 4 to 8 times too narrow in our tests on five oxides.", "r²SCAN can choose the wrong magnetic order, or give one to a crystal that really has none."], "caution": "Some of these results are doubtful; see the notes after them.", "values": {"has_imaginary_modes": null, "highest_frequency_cm-1": null, "mean_frequency_cm-1": null, "zero_point_energy_meV_per_atom": null, "vibrational_entropy_J_per_K_mol_atoms": null, "isochoric_heat_capacity_J_per_K_mol_atoms": null}, "structure": {"cell": {"a": 4.149, "b": 4.136, "c": 9.338, "beta": 91.48}, "sites": [["Ce", "2e", 0.2372, 0.25, 0.3752], ["Cu", "2e", 0.7878, 0.25, 0.0011], ["O", "2e", 0.7503, 0.25, 0.4983], ["Te", "2e", 0.2685, 0.25, 0.8245]], "relaxed_in": "r²SCAN", "starting_structure": "a calculated one from the Materials Project"}, "ground_state": {"method": "r²SCAN", "program": "dft", "energy_above_hull_meV_per_atom": 14, "magnetic_order": "ferromagnetic", "kind_of_order_is_decided_in_this_method": false}, "notes_on_the_results": {"notes": ["The spectrum isn't settled, since shifts of the atoms by about 0.003 Å changed the energy or the moments by more than harmonic forces allow.", "So the following numbers, which the forces give all the same, don't count as values. They may be far off, and show neither that the crystal is stable nor that it would distort. They were found by frozen waves at 8 distinct wavevectors, interpolated by phonopy from a superlattice that is at least 8 Å across. The lowest mode is 184i cm⁻¹ at Γ.", "At Γ the optical modes are at 184i, 148i, 26i, 23i, 66, 71, 78, 79, 89, 104, 134, 143, 144, 150, 166, 179, 195, 269, 374, 404 and 406 cm⁻¹. That is without the field of a longitudinal wave, with which the highest is 498 cm⁻¹. No mode elsewhere is higher.", "On the zone's boundary, where a wave doubles the cell, the lowest mode at each point is 156i cm⁻¹ at q = (0, 1/2, 1/2), 149i cm⁻¹ at q = (0, 0, 1/2), 111i cm⁻¹ at q = (0, 1/2, 0), 103i cm⁻¹ at q = (1/2, 1/2, 0), 98i cm⁻¹ at q = (1/2, 1/2, 1/2), 46i cm⁻¹ at q = (1/2, 0, 1/2) and 35 cm⁻¹ at q = (1/2, 0, 0).", "With every imaginary mode, which is 10.2% of all, taken as a real one of the same size, the sums over the zone give a mean frequency of 167 cm⁻¹, a zero-point energy of 31.0 meV per atom, and at 298 K an entropy of 38.0 and a heat capacity of 23.1 J/(K·mol of atoms).", "The remaining notes are on the crystal's structure and ground state.", "The crystal's relaxation began in space group P4/nmm with 8 atoms in the primitive cell, and didn't keep that symmetry.", "The magnetic order is undecided, since an order that lay near or below parallel spins in rougher runs has no final run on this structure."]}, "run_times": {"this_property": ["r²SCAN single point, 17 runs (8 atoms, 384 k-points, spin-polarised): 4.2 to 17 min each on 16 vCPUs (AMD EPYC), summing to 3.4 h.", "r²SCAN single point, 48 runs (16 atoms, 192 k-points, spin-polarised): 11 to 51 min each on 32 vCPUs (AMD EPYC), summing to 18 h.", "r²SCAN single point, with its SCF unconverged, 75 runs (16 atoms, 192 k-points, spin-polarised): 11 to 36 min each on 16 vCPUs (AMD EPYC), summing to 25 h.", "PBEsol+U single point, 5 runs (spin-polarised): from 25 s (16 atoms, 16 k-points, light settings) to 84 s (8 atoms, 252 k-points) on 4 vCPUs (AMD EPYC), summing to 4.4 min.", "PBEsol+U single point, 2 runs (16 atoms, spin-polarised): 3.6 min (36 k-points) and 4.0 min (126 k-points) on 16 vCPUs (AMD EPYC).", "PBEsol+U search for the lowest filling of the orbitals, 2 runs (16 atoms, 8 k-points, spin-polarised, light settings): 2.7 to 5.2 min each on 4 vCPUs (AMD EPYC).", "PBEsol+U relaxation (16 atoms, 36 k-points, spin-polarised, 11 steps): 4.1 min on 16 vCPUs (AMD EPYC).", "PBEsol+U single point with band energies (8 atoms, 252 k-points, bands at 135 k-points, spin-polarised): 25 s on 16 vCPUs (AMD EPYC).", "PBEsol+U single point with band energies (8 atoms, 252 k-points, bands at 5 k-points, spin-polarised): 76 s on 4 vCPUs (AMD EPYC).", "PBEsol+U DFPT permittivity and Born charges with their ground state (8 atoms, 144 k-points, 1,440-point k-mesh for the field's response in a reduced basis, 2,016-point k-mesh for the sum of the electric susceptibility, spin-polarised): 7.8 min on 32 vCPUs (AMD EPYC).", "phonopy, phonon spectrum and thermal properties from given force constants (8 atoms): 2 s on 4 vCPUs (AMD EPYC).", "Together these used 1034 vCPU-hours."]}}